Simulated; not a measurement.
{"formula": "LiFe2F6", "space_group": "P4_2nm", "property": "relaxed structure and formation energy", "method": {"name": "r²SCAN+U (U = 2.5 eV on Fe)", "program": "dft", "known_error": "On oxides and halides with a U in our tests, it missed measured formation enthalpies by 0.03 eV per atom and volumes by 1% on average. Its competing phases and elements may have used any of our builds. Put on one zero, their energies agreed within 0.13 meV per atom in nine of ten, but about one magnetic run in fifty ended in another state."}, "notes": ["A learned potential took the relaxation's first steps, and DFT finished it. No distortion of lower symmetry was looked for, except any that an order of spins or orbitals brings, so the crystal may be unstable against one.", "The hull is built from a list of measured and predicted phases of these elements, in the same method. Most of those were relaxed by a learned potential and then loosely by DFT, which in a few left the potential's cell as it was.", "The energies of the metals with a U, and of O₂, F₂ and Cl₂, each have a shift that is fitted to measured formation enthalpies.", "In our tests on fluorides of Cr and Co, the method favoured the metal's higher valence by about 0.2 eV per metal atom, which bears on the energy above the hull.", "A label such as Fe1 counts that element's sites, in the structure's order.", "The formation energy is relative to bcc Li, Fe's fitted energy and F₂'s fitted energy.", "In our tests on five chlorides and bromides, the gap in r²SCAN with a U was up to 1.5 eV too narrow. We have tested no fluoride, whose gap may be several eV too narrow.", "r²SCAN+U can choose the wrong magnetic order, or give one to a crystal that really has none."], "caution": "Some of these results are doubtful; see the notes after them.", "structure": {"cell": {"a": 4.666, "c": 9.287}, "sites": [["Li", "2a", 0, 0, 0], ["Fe", "2a", 0, 0, 0.3301], ["Fe", "2a", 0, 0, 0.6624], ["F", "4c", 0.1986, 0.1986, 0.5072], ["F", "4c", 0.1952, 0.1952, 0.8222], ["F", "4c", 0.2074, 0.2074, 0.1606]], "relaxed_in": "r²SCAN+U (U = 2.5 eV on Fe)", "before_relaxation": {"source": "a measured one from the Crystallography Open Database", "space_group": "P4_2nm", "cell": {"a": 4.679, "c": 9.324}, "sites": [["Li", "2a", 0, 0, 0], ["Fe", "2a", 0, 0, 0.3325], ["Fe", "2a", 0, 0, 0.6664], ["F", "4c", 0.1938, 0.1938, 0.5096], ["F", "4c", 0.1947, 0.1947, 0.8224], ["F", "4c", 0.2086, 0.2086, 0.1638]]}}, "values": {"formation_energy_eV_per_atom": -2.738, "energy_above_hull_meV_per_atom": 0, "band_gap_eV": 0.95, "gap_is_direct": false, "least_direct_gap_eV": 0.98, "density_g_per_cm3": 3.82, "volume_Å3_per_atom": 11.23, "magnetic_order": "antiferromagnetic", "kind_of_order_is_decided_in_this_method": true, "net_moment_μB_per_formula_unit": 0.0, "dimensions_of_bonding": 3, "is_polar": true, "nearest_neighbours_Å": {"Fe–F": 1.93, "Li–F": 1.99}, "neighbours": {"Li": "6 F (2 at 1.99, 2 at 2.02 and 2 at 2.09 Å) [LiF₆ octahedron, angles 76 to 100°]", "Fe1": "6 F (2 at 2.01, 2 at 2.09 and 2 at 2.10 Å) [FeF₆ octahedron, angles 77 to 100°]", "Fe2": "6 F (2 at 1.93, 2 at 1.95 and 2 at 1.96 Å) [FeF₆ octahedron, angles 82 to 97°]", "F1": "2 Fe at 1.95 and 2.10 Å and 1 Li at 1.99 Å", "F2": "2 Fe at 1.96 and 2.01 Å and 1 Li at 2.09 Å", "F3": "2 Fe at 1.93 and 2.09 Å and 1 Li at 2.02 Å"}, "shortest_distances_of_other_pairs_Å": {"Li–Fe": 3.07, "Fe–Fe": 3.09}, "lowest_mixture_of_other_formulas": [{"formula": "LiFeF4", "space_group": "Pbcn", "share_of_atoms": 0.667, "formation_energy_eV_per_atom": -2.828, "structure_is_from": "our own calculations"}, {"formula": "FeF2", "space_group": "P4_2/mnm", "share_of_atoms": 0.333, "formation_energy_eV_per_atom": -2.537, "structure_is_from": "the Materials Project"}], "energy_above_that_mixture_meV_per_atom": -6}, "measured": ["Measured at an unlisted temperature: a = 4.679 Å and c = 9.324 Å (Fourquet et al., Journal of Solid State Chemistry, 1988; COD 1000239). The relaxed volume is 0.9% smaller. In the measured cell, the relaxed fractional coordinates put every atom within 0.04 Å of its measured place.", "The measured magnetic order is antiferromagnetic, by neutron diffraction, on a powder, at low temperature (quoted by Lin et al., arXiv:1711.06981, 2017).", "The measured Néel temperature is 105 K, by neutron diffraction, on a powder (quoted by Lin et al., arXiv:1711.06981, 2017).", "The measured direction of the moments is along c, at liquid-helium temperature, by neutron diffraction, on a powder (Shachar et al., Physical Review B, 1972).", "A real order can be non-collinear, or repeat over a longer distance than any of the few arrangements that are calculated.", "Measured: volume 11.34 Å³/atom (diffraction)."], "notes_on_the_results": {"notes": ["Through its 6 F, Li shares edges with 2 Fe, and corners with 8 Fe. Through its 6 F, each Fe shares edges with 1 Li and 1 Fe, and corners with 4 Li and 4 Fe (Fe–F–Fe 131 to 133°).", "Another structure of this formula, one built by analogy in space group P321, is level with the crystal, and its volume is about 3% smaller.", "The relaxed crystal is itself among the listed phases, one from the Materials Project, and the Materials Project or the COD lists a sample in its space group.", "Occupations of the d shells' natural orbitals, out of 1 for each spin, with U = 2.5 eV on Fe: Fe1, majority 1.00 × 3, 0.99 × 2 and minority 0.98, 0.09, 0.06, 0.03 × 2; Fe2, majority 1.00, 0.99 × 4 and minority 0.21, 0.20, 0.08 × 2, 0.07.", "The electrons with a U may settle in several states, and this is the lowest that a search found in this cell.", "The band gap is indirect, from A to a point near k = (0.18, 0.18, 0.02). The least direct gap lies at a point near k = (0.33, 0.33, 0.5). Here k is in the reciprocal axes of the conventional cell."]}, "run_times": {"relaxation_and_ground_state": ["r²SCAN+U single point, 17 runs (18 atoms): from 10 s (100 k-points, light settings) to 47 s (100 k-points, spin-polarised, light settings) on 4 vCPUs, summing to 7.7 min.", "r²SCAN+U single point, 9 runs (36 atoms, spin-polarised, light settings): from 14 s (75 k-points) to 35 s (64 k-points) on 16 vCPUs (AMD EPYC), summing to 3.5 min.", "r²SCAN+U search for the lowest filling of the orbitals, 2 runs (18 atoms, spin-polarised, light settings): 13 s (16 k-points) and 3.0 min (18 k-points) on 4 vCPUs.", "r²SCAN+U relaxation, 3 runs (18 atoms, 100 k-points, spin-polarised): from 58 s (8 steps) to 1.8 min (9 steps) on 4 vCPUs (Intel Xeon), summing to 4.0 min.", "r²SCAN+U relaxation, 2 runs (18 atoms, 192 k-points, spin-polarised, 2 steps): 18 to 25 s each on 16 vCPUs (AMD EPYC).", "r²SCAN+U single point with band energies (18 atoms, 192 k-points, bands at 106 k-points, spin-polarised): 23 s on 16 vCPUs (AMD EPYC).", "r²SCAN+U single point with band energies (18 atoms, 192 k-points, bands at 45 k-points, spin-polarised): 66 s on 4 vCPUs (Intel Xeon Platinum 8488C).", "Together these used 2.3 vCPU-hours."]}}